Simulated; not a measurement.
{"formula": "Hf2TiNi2Pd2P4", "space_group": "Pm", "property": "relaxed structure and formation energy", "method": {"name": "r²SCAN", "program": "dft", "known_error": "On compounds other than oxides and halides in our tests, it missed measured formation enthalpies by 0.06 eV per atom and volumes by 1.6% on average. Its competing phases and elements may have used any of our builds. Put on one zero, their energies agreed within 0.13 meV per atom in nine of ten, but about one magnetic run in fifty ended in another state."}, "notes": ["A learned potential took the relaxation's first steps, and DFT finished it. No distortion of lower symmetry was looked for, except any that an order of spins or orbitals brings, so the crystal may be unstable against one.", "The values with spin–orbit coupling rest on a further run, with no atom moved. All the others leave it out.", "The hull is built from a list of measured and predicted phases of these elements, in the same method. Most of those were relaxed by a learned potential and then loosely by DFT, which in a few left the potential's cell as it was.", "In our tests the cohesive energies of 22 transition metals missed by 0.4 eV per atom on average, and a compound carries its elements' errors in proportion.", "The states at the Fermi level are averaged over about 0.1 eV.", "A label such as Hf1 counts that element's sites, in the structure's order.", "Our list of phases has no other structure of this formula, so none was compared."], "values": {"formation_energy_eV_per_atom": -1.001, "energy_above_hull_meV_per_atom": 37, "cohesive_energy_eV_per_atom": 5.41, "band_gap_eV": 0.0, "states_at_fermi_level_per_eV_per_atom": 0.14, "unenhanced_sommerfeld_coefficient_mJ_per_K2_per_mol_of_atoms": 0.33, "density_g_per_cm3": 8.61, "volume_Å3_per_atom": 15.06, "magnetic_order": "none", "formation_energy_with_spin_orbit_eV_per_atom": -0.999, "band_gap_with_spin_orbit_eV": 0.0, "states_at_fermi_level_with_spin_orbit_per_eV_per_atom": 0.14, "dimensions_of_bonding": 3, "is_polar": true, "nearest_neighbours_Å": {"Ni–P": 2.27, "Pd–P": 2.4, "Ti–P": 2.4, "Hf–P": 2.6}, "neighbours": {"Hf1": "5 P (2 at 2.62, 1 at 2.73 and 2 at 2.77 Å), 3 Ni (1 at 2.71 and 2 at 2.76 Å), 3 Pd (2 at 2.86 and 1 at 3.11 Å), 2 Ti at 3.29 and 3.30 Å and 2 Hf at 3.31 Å [1 more P at 3.39 Å]", "Hf2": "5 P (2 at 2.60, 2 at 2.73 and 1 at 2.77 Å), 3 Ni (1 at 2.69 and 2 at 2.79 Å), 3 Pd (2 at 2.87 and 1 at 3.03 Å) and 2 Hf at 3.31 Å [1 more P at 3.39 Å]", "Ti": "5 P (1 at 2.40, 2 at 2.59 and 2 at 2.63 Å), 3 Pd (2 at 2.89 and 1 at 3.00 Å), 3 Ni (1 at 2.92 and 2 at 2.96 Å) and 2 Hf at 3.29 and 3.30 Å", "Ni1": "4 P (2 at 2.27, 1 at 2.28 and 1 at 2.40 Å), 2 Ni at 2.61 Å, 3 Hf (1 at 2.71 and 2 at 2.79 Å) and 1 Ti at 2.92 Å [NiP₄ tetrahedron, angles 102 to 112°]", "Ni2": "4 P (3 at 2.29 and 1 at 2.37 Å), 2 Ni at 2.61 Å, 3 Hf (1 at 2.69 and 2 at 2.76 Å) and 2 Ti at 2.96 Å [NiP₄ tetrahedron, angles 105 to 112°]", "Pd1": "4 P (1 at 2.40, 1 at 2.49 and 2 at 2.52 Å), 2 Pd at 2.79 Å, 3 Hf (2 at 2.87 and 1 at 3.11 Å) and 1 Ti at 3.00 Å [PdP₄ tetrahedron, angles 95 to 122°]", "Pd2": "4 P (2 at 2.45, 1 at 2.48 and 1 at 2.52 Å), 2 Pd at 2.79 Å, 3 Hf (2 at 2.86 and 1 at 3.03 Å) and 2 Ti at 2.89 Å", "P1": "3 Ni (2 at 2.29 and 1 at 2.40 Å), 1 Pd at 2.40 Å, 1 Ti at 2.40 Å and 2 Hf at 2.73 Å", "P2": "1 Ni at 2.28 Å, 3 Pd (2 at 2.45 and 1 at 2.49 Å) and 3 Hf (2 at 2.60 and 1 at 2.73 Å)", "P3": "1 Ni at 2.29 Å, 3 Pd at 2.52 Å, 3 Hf (2 at 2.62 and 1 at 2.77 Å) and 2 Ti at 2.63 Å", "P4": "3 Ni (2 at 2.27 and 1 at 2.37 Å), 1 Pd at 2.48 Å, 2 Ti at 2.59 Å and 2 Hf at 2.77 Å"}, "shortest_distances_of_other_pairs_Å": {"Ti–Ti": 3.7}, "lowest_mixture_of_other_formulas": [{"formula": "TiNiP", "space_group": "Pnma", "share_of_atoms": 0.273, "formation_energy_eV_per_atom": -1.131, "structure_is_from": "the Materials Project"}, {"formula": "HfP", "space_group": "P6_3/mmc", "share_of_atoms": 0.242, "formation_energy_eV_per_atom": -1.437, "structure_is_from": "the Materials Project"}, {"formula": "Pd3P", "space_group": "Pnma", "share_of_atoms": 0.242, "formation_energy_eV_per_atom": -0.509, "structure_is_from": "the Materials Project"}, {"formula": "Hf2Ni3P3", "space_group": "Pnma", "share_of_atoms": 0.242, "formation_energy_eV_per_atom": -1.064, "structure_is_from": "the Materials Project"}], "energy_above_that_mixture_meV_per_atom": 37}, "structure": {"cell": {"a": 6.269, "b": 3.703, "c": 7.135, "beta": 90.6}, "sites": [["Hf", "1a", 0, 0, 0], ["Hf", "1b", 0.0638, 0.5, 0.6202], ["Ti", "1a", 0.5027, 0, 0.1426], ["Ni", "1a", 0.8954, 0, 0.3671], ["Ni", "1b", 0.1572, 0.5, 0.2534], ["Pd", "1a", 0.3893, 0, 0.7334], ["Pd", "1b", 0.6813, 0.5, 0.8752], ["P", "1a", 0.2749, 0, 0.4115], ["P", "1a", 0.7793, 0, 0.6684], ["P", "1b", 0.2915, 0.5, 0.9559], ["P", "1b", 0.7809, 0.5, 0.2126]], "relaxed_in": "r²SCAN", "before_relaxation": {"source": "a calculated one from the Open Quantum Materials Database", "space_group": "Pm", "cell": {"a": 6.274, "b": 3.72, "c": 7.188, "beta": 90.48}, "sites": [["Hf", "1a", 0, 0, 0], ["Hf", "1b", 0.0658, 0.5, 0.6204], ["Ti", "1a", 0.5021, 0, 0.14], ["Ni", "1a", 0.8953, 0, 0.3676], ["Ni", "1b", 0.1608, 0.5, 0.2533], ["Pd", "1a", 0.3897, 0, 0.7335], ["Pd", "1b", 0.6825, 0.5, 0.8739], ["P", "1a", 0.2789, 0, 0.412], ["P", "1a", 0.7808, 0, 0.6691], ["P", "1b", 0.2917, 0.5, 0.9549], ["P", "1b", 0.78, 0.5, 0.2114]]}}, "notes_on_the_results": {"notes": ["Through its 5 P, Hf1 shares edges with 4 Hf, 2 Ti, 3 Ni and 3 Pd, and corners with 4 Ti, 3 Ni and 5 Pd. Through its 5 P, Hf2 shares edges with 4 Hf, 3 Ni and 3 Pd, and corners with 4 Ti, 3 Ni and 5 Pd. Through its 5 P, Ti shares edges with 2 Hf, 2 Ti, 3 Ni and 3 Pd, and corners with 8 Hf, 5 Ni and 3 Pd. Through its 4 P, Ni1 shares edges with 3 Hf, 1 Ti and 2 Ni, and corners with 3 Hf, 3 Ti, 2 Ni (Ni–P–Ni 109°) and 6 Pd. Through its 4 P, Ni2 shares edges with 3 Hf, 2 Ti and 2 Ni, and corners with 3 Hf, 2 Ti, 2 Ni (Ni–P–Ni 108°) and 6 Pd. Through its 4 P, Pd1 shares edges with 3 Hf, 1 Ti and 2 Pd, and corners with 5 Hf, 3 Ti, 6 Ni and 2 Pd (Pd–P–Pd 95°). Through its 4 P, Pd2 shares edges with 3 Hf, 2 Ti and 2 Pd, and corners with 5 Hf, 6 Ni and 2 Pd (Pd–P–Pd 98°).", "The formation energy is relative to hcp Hf, ω-Ti (lower in r²SCAN than its usual form), ferromagnetic fcc Ni, fcc Pd (ferromagnetic in r²SCAN, unlike the real metal; the moments lower that metal by about 10 meV per Pd atom) and black P (measured enthalpies usually start from red P or else from white P, which lies higher).", "No lower state came from starting with parallel or opposed spins.", "It has no gap, as the valence and conduction bands overlap, by at least 0.22 eV.", "With spin–orbit coupling it has no gap, as the valence and conduction bands overlap by at least 0.20 eV. Without it there is none, as they overlap by at least 0.22 eV. The two overlaps come from different k-points, so a change in them needn't all be the coupling's."]}, "run_times": {"relaxation_and_ground_state": ["The learned potential PET-OMat, first guess at the structure, which DFT may not use (11 atoms): 6 s on 4 vCPUs (AMD EPYC).", "r²SCAN single point, 4 runs (11 atoms): from 20 s (192 k-points, light settings) to 24 s (224 k-points, light settings) on 4 vCPUs (AMD EPYC), summing to 89 s.", "r²SCAN single point, 8 runs: from 12 s (11 atoms, 192 k-points, spin-polarised, light settings) to 39 s (22 atoms, 105 k-points, spin-polarised, light settings) on 16 vCPUs (AMD EPYC), summing to 3.3 min.", "r²SCAN relaxation (11 atoms, 224 k-points, 5 steps): 23 s on 16 vCPUs (AMD EPYC).", "r²SCAN single point with band energies, 3 runs (11 atoms, 280 k-points): from 15 s (bands at 33 k-points) to 55 s (bands at 1,218 k-points) on 16 vCPUs (AMD EPYC), summing to 96 s.", "r²SCAN single point with band energies (11 atoms, 280 k-points, bands at 11 k-points): 41 s on 4 vCPUs (AMD EPYC).", "r²SCAN single point with density of states (11 atoms, 108 k-points, 864-point k-mesh for the density of states): 19 s on 16 vCPUs (AMD EPYC).", "r²SCAN+SOC single point with density of states (11 atoms, 108 k-points, 864-point k-mesh for the density of states): 70 s on 16 vCPUs (AMD EPYC).", "r²SCAN+SOC single point with band energies (11 atoms, 108 k-points, bands at 15 k-points): 15 s on 16 vCPUs (AMD EPYC).", "Together these used 2.0 vCPU-hours."]}}